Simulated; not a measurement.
{"formula": "Fr2MoF6", "space_group": "I4/mmm", "property": "relaxed structure and formation energy", "method": {"name": "r²SCAN+U (U = 2.7 eV on Mo)", "program": "dft", "known_error": "On oxides and halides with a U in our tests, it missed measured formation enthalpies by 0.03 eV per atom and volumes by 1% on average."}, "notes": ["A learned potential took the relaxation's first steps, and DFT finished it. No distortion of lower symmetry was looked for, except any that an order of spins or orbitals brings, so the crystal may be unstable against one.", "The values with spin–orbit coupling rest on a further run, with no atom moved and the spins started along c. All the others leave it out.", "The hull is built from a list of measured and predicted phases of these elements, in the same method. Most of those were relaxed by a learned potential and then loosely by DFT, which in a few left the potential's cell as it was.", "The energies of the metals with a U, and of O₂, F₂ and Cl₂, each have a shift that is fitted to measured formation enthalpies.", "In our tests on fluorides of Cr and Co, the method favoured the metal's higher valence by about 0.2 eV per metal atom, which bears on the energy above the hull.", "A label such as F1 counts that element's sites, in the structure's order.", "The formation energy is relative to bcc Fr (a calculated form, as the solid has never been made), Mo's fitted energy and F₂'s fitted energy.", "Nearly all the compounds of Fr from which the hull is built are copies of like elements' compounds, so a missing competing phase is likelier than usual.", "Francium has no stable isotope, so this crystal is radioactive.", "The gap in r²SCAN+U may be too narrow, but a U on Mo or W can also open a gap in a crystal that is really a metal.", "r²SCAN+U can choose the wrong magnetic order, or give one to a crystal that really has none.", "With a U, an order of the d orbitals can distort a crystal far more than it really does."], "caution": "Some of these results are doubtful; see the notes after them.", "values": {"formation_energy_eV_per_atom": -2.963, "energy_above_hull_meV_per_atom": 0, "band_gap_eV": 2.02, "gap_is_direct": false, "least_direct_gap_eV": 2.04, "density_g_per_cm3": 5.39, "volume_Å3_per_atom": 22.44, "magnetic_order": "ferromagnetic", "kind_of_order_is_decided_in_this_method": false, "net_moment_μB_per_formula_unit": 2.0, "formation_energy_with_spin_orbit_eV_per_atom": -2.962, "band_gap_with_spin_orbit_eV": 1.99, "dimensions_of_bonding": 3, "is_polar": false, "nearest_neighbours_Å": {"Mo–F": 1.94, "Fr–F": 3.25}, "neighbours": {"Fr": "12 F (4 at 3.25 and 8 at 3.35 Å) [distorted FrF₁₂ cuboctahedron]", "Mo": "6 F (4 at 1.94 and 2 at 2.01 Å) [MoF₆ octahedron]", "F1": "1 Mo at 2.01 Å and 4 Fr at 3.25 Å", "F2": "1 Mo at 1.94 Å and 4 Fr at 3.35 Å"}, "lowest_mixture_of_other_formulas": [{"formula": "Fr3MoF7", "space_group": "P4/mbm", "share_of_atoms": 0.407, "formation_energy_eV_per_atom": -2.938, "structure_is_by_analogy": true}, {"formula": "Fr2MoF7", "space_group": "C2/c", "share_of_atoms": 0.37, "formation_energy_eV_per_atom": -2.886, "structure_is_by_analogy": true}, {"formula": "FrMoF4", "space_group": "P4/mbm", "share_of_atoms": 0.222, "formation_energy_eV_per_atom": -2.903, "structure_is_by_analogy": true}], "energy_above_that_mixture_meV_per_atom": -52}, "structure": {"cell": {"a": 6.447, "c": 9.718}, "sites": [["Fr", "4d", 0, 0.5, 0.25], ["Mo", "2a", 0, 0, 0], ["F", "4e", 0, 0, 0.2073], ["F", "8h", 0.2132, 0.2132, 0]], "relaxed_in": "r²SCAN+U (U = 2.7 eV on Mo)", "before_relaxation": {"source": "a guess, made by putting other elements into another crystal's structure, with its cell estimated from like compounds, by learned potentials and a fit to DFT's volumes", "space_group": "Fm-3m", "cell": {"a": 9.211}, "sites": [["Fr", "8c", 0.25, 0.25, 0.25], ["Mo", "4a", 0, 0, 0], ["F", "24e", 0.2165, 0, 0]]}}, "notes_on_the_results": {"notes": ["Another state ties with parallel spins, which are shown by convention.", "The lowest orders that were compared lie within 1 meV per magnetic atom of each other, so in this method the crystal would order only below about 10 K, if at all, unless other pairs of spins couple more strongly.", "The crystal's relaxation began in space group Fm-3m with 9 atoms in the primitive cell, and didn't keep that symmetry.", "Another structure of this formula, one built by analogy with a form of Cs₂CrF₆, in space group Fm-3m, lies 4 meV per atom above the crystal, which counts as a tie, and has nearly the same volume.", "The magnetic order is undecided, since the lowest states are too close to rank with confidence.", "Occupations of the d shells' natural orbitals, out of 1 for each spin, with U = 2.7 eV on Mo: Mo, majority 0.98 × 2, 0.31, 0.28, 0.23 and minority 0.28, 0.27, 0.19, 0.15 × 2.", "The electrons with a U may settle in several states, and this is the lowest that a search found in this cell. The orbitals with a U have less symmetry than the starting structure, and the atoms were free to follow.", "The band gap is indirect, from Γ to the zone-boundary point k = (0, 0, 1). Both edges of the gap belong to the majority spin. The least direct gap within one spin lies at the zone-boundary point k = (0, 0, 1). Here k is in the reciprocal axes of the conventional cell."]}, "run_times": {"relaxation_and_ground_state": ["The learned potential PET-MAD, first guess at the structure, which DFT may not use (9 atoms): 12 s on 4 vCPUs (AMD EPYC).", "r²SCAN+U single point, 18 runs: from 7 s (9 atoms, 48 k-points, light settings) to 83 s (18 atoms, 24 k-points, spin-polarised, light settings) on 4 vCPUs, summing to 6.9 min.", "r²SCAN+U single point, 2 runs (18 atoms, 24 k-points, spin-polarised, light settings): 6 to 8 s each on 16 vCPUs (AMD EPYC).", "r²SCAN+U search for the lowest filling of the orbitals, 3 runs (9 atoms, 16 k-points, spin-polarised, light settings): 6 to 46 s each on 4 vCPUs (AMD EPYC), summing to 86 s.", "r²SCAN+U relaxation, 5 runs (9 atoms): from 9 s (75 k-points, 2 steps) to 18 min (4×4×4 k-mesh, spin-polarised, 24 steps) on 4 vCPUs, summing to 22 min.", "r²SCAN+U relaxation, 3 runs: from 21 s (9 atoms, 200 k-points, spin-polarised, 2 steps) to 77 s (9 atoms, 432 k-points, 11 steps) on 16 vCPUs (AMD EPYC), summing to 2.1 min.", "r²SCAN+U single point with band energies, 2 runs (9 atoms, 200 k-points, spin-polarised): 14 s (bands at 22 k-points) and 18 s (bands at 106 k-points) on 16 vCPUs (AMD EPYC).", "r²SCAN+U single point with band energies (9 atoms, 3×3×3 k-mesh, bands at 13 k-points, spin-polarised): 16 s on 4 vCPUs (AMD EPYC).", "r²SCAN+U+SOC single point with band energies (9 atoms, 3×3×3 k-mesh, bands at 13 k-points): 27 s on 16 vCPUs (AMD EPYC).", "Together these used 2.9 vCPU-hours."]}}